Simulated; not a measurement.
{"formula": "YbPtH4", "space_group": "Cmcm", "property": "relaxed structure and formation energy", "method": {"name": "r²SCAN", "program": "dft", "known_error": "On compounds other than oxides and halides in our tests, it missed measured formation enthalpies by 0.06 eV per atom and volumes by 1.6% on average. Its competing phases and elements may have used any of our builds. Put on one zero, their energies agreed within 0.13 meV per atom in nine of ten, but about one magnetic run in fifty ended in another state."}, "notes": ["A learned potential took the relaxation's first steps, and DFT finished it. No distortion of lower symmetry was looked for, except any that an order of spins or orbitals brings, so the crystal may be unstable against one.", "The hull is built from a list of measured and predicted phases of these elements, in the same method. Most of those were relaxed by a learned potential and then loosely by DFT, which in a few left the potential's cell as it was.", "In our tests the cohesive energies of 22 transition metals missed by 0.4 eV per atom on average, and a compound carries its elements' errors in proportion.", "The states at the Fermi level are averaged over about 0.1 eV.", "The formation energy leaves out zero-point energy, which matters with so much hydrogen.", "A label such as H1 counts that element's sites, in the structure's order.", "The formation energy is relative to fcc Yb, fcc Pt and H₂ molecules.", "r²SCAN binds trivalent Yb too weakly, by about 0.6 eV for each Yb atom beyond its usual error, and divalent YbCl₂ by 0.4, in our tests against measurement. It also puts Yb's filled 4f levels too high, which narrows the gap of a compound of divalent Yb or closes it."], "values": {"formation_energy_eV_per_atom": -0.529, "energy_above_hull_meV_per_atom": 35, "cohesive_energy_eV_per_atom": 3.37, "band_gap_eV": 0.0, "states_at_fermi_level_per_eV_per_atom": 0.3, "unenhanced_sommerfeld_coefficient_mJ_per_K2_per_mol_of_atoms": 0.71, "density_g_per_cm3": 10.76, "volume_Å3_per_atom": 9.57, "magnetic_order": "none", "formation_energy_with_spin_orbit_eV_per_atom": -0.522, "band_gap_with_spin_orbit_eV": 0.0, "states_at_fermi_level_with_spin_orbit_per_eV_per_atom": null, "dimensions_of_bonding": 3, "is_polar": false, "nearest_neighbours_Å": {"Pt–H": 1.72, "Yb–H": 2.33}, "neighbours": {"Yb": "13 H at 2.33 to 2.84 Å and 5 Pt (4 at 3.14 and 1 at 3.22 Å)", "Pt": "6 H (2 at 1.72, 2 at 1.77 and 2 at 1.88 Å) and 5 Yb (4 at 3.14 and 1 at 3.22 Å) [PtH₆ octahedron, angles 86 to 100°]", "H1": "2 Pt at 1.77 Å (180° apart) and 4 Yb at 2.80 Å", "H2": "2 Pt at 1.88 Å (174° apart) and 3 Yb (2 at 2.53 and 1 at 2.84 Å)", "H3": "1 Pt at 1.72 Å and 3 Yb (2 at 2.33 and 1 at 2.48 Å)"}, "shortest_distances_of_other_pairs_Å": {"Pt–Pt": 3.55, "Yb–Yb": 3.76}, "lowest_mixture_of_other_formulas": [{"formula": "YbPtH3", "space_group": "Cmcm", "share_of_atoms": 0.556, "formation_energy_eV_per_atom": -0.655, "structure_is_from": "Alexandria"}, {"formula": "YbPtH6", "space_group": "R-3m", "share_of_atoms": 0.444, "formation_energy_eV_per_atom": -0.442, "structure_is_by_analogy": true}], "energy_above_that_mixture_meV_per_atom": 32}, "structure": {"cell": {"a": 3.758, "b": 12.298, "c": 4.969}, "sites": [["Yb", "4c", 0, 0.3644, 0.25], ["Pt", "4c", 0, 0.103, 0.25], ["H", "4a", 0, 0, 0], ["H", "4c", 0, 0.5956, 0.25], ["H", "8f", 0, 0.1931, 0.5141]], "relaxed_in": "r²SCAN", "before_relaxation": {"source": "a calculated one from the Alexandria database", "space_group": "Cmcm", "cell": {"a": 3.739, "b": 12.203, "c": 4.991}, "sites": [["Yb", "4c", 0, 0.3696, 0.25], ["Pt", "4c", 0, 0.1049, 0.25], ["H", "4a", 0, 0, 0], ["H", "4c", 0, 0.6003, 0.25], ["H", "8f", 0, 0.1955, 0.5094]]}}, "notes_on_the_results": {"notes": ["The values with spin–orbit coupling rest on a further run, with no atom moved. All the others leave it out. The states vary steeply with energy near the Fermi level, so their average can be far from the density at that level itself.", "Through its 13 H, Yb shares faces with 4 Yb and 6 Pt, edges with 4 Yb and 1 Pt, and corners with 6 Yb. Through its 6 H, Pt shares faces with 6 Yb, an edge with 1 Yb, and corners with 4 Pt (Pt–H–Pt 174 to 180°).", "The crystal lies 35 meV per atom above another structure of this formula, one built by analogy with a form of PrPtH₄, in space group Immm. That structure has a formation energy of −0.564 eV per atom and 10.4 Å³ per atom, and is listed with 6 atoms in its primitive cell. On its own mesh of k-points, that structure's gap is zero in r²SCAN (a full calculation may find another magnetic order, and a gap that differs by about 1 eV).", "No lower state came from starting with parallel or opposed spins.", "Its electrons could fill whole bands, but these overlap the next by at least 1.24 eV."]}, "run_times": {"relaxation_and_ground_state": ["The learned potential PET-MAD, first guess at the structure, which DFT may not use (12 atoms): 12 s on 4 vCPUs (AMD EPYC).", "r²SCAN single point, 7 runs (12 atoms): from 17 s (72 k-points, spin-polarised) to 49 s (384 k-points, spin-polarised, light settings) on 4 vCPUs (Intel Xeon), summing to 3.1 min.", "r²SCAN single point, 4 runs (24 atoms, 192 k-points, spin-polarised, light settings): 13 to 27 s each on 16 vCPUs, summing to 74 s.", "r²SCAN relaxation, 2 runs (12 atoms): 16 s (320 k-points, 7 steps) and 19 s (756 k-points, 5 steps) on 16 vCPUs (Intel Xeon).", "r²SCAN single point with band energies (12 atoms, 384 k-points, bands at 318 k-points): 8 s on 16 vCPUs (Intel Xeon).", "r²SCAN single point with density of states (12 atoms, 162 k-points, 1,296-point k-mesh for the density of states): 8 s on 16 vCPUs (Intel Xeon).", "r²SCAN+SOC single point with density of states (12 atoms, 162 k-points, 1,296-point k-mesh for the density of states): 20 s on 16 vCPUs (Intel Xeon).", "Together these used 52 vCPU-minutes."]}}